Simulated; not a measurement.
{"material": "β-Al₀.₅Ga₁.₅O₃/β-Al₀.₅In₀.₅GaO₃ on β-Ga₂O₃(001)", "family": "junctions of β-Ga₂O₃'s alloys", "design": {"substrate": "beta-Ga2O3", "face": "001", "first": "beta-Al0.5Ga1.5O3", "second": "beta-Al0.5In0.5GaO3"}, "junction": "β-Al₀.₅Ga₁.₅O₃/β-Al₀.₅In₀.₅GaO₃ on β-Ga₂O₃(001)", "structure": "β-gallia", "substrate": "β-Ga₂O₃", "face": "(001)", "method": {"program": "dft", "version": "0.2.0 for most permittivities and relaxations of superlattices", "settings": "PAW at 520 eV. Each layer is relaxed in r²SCAN as a strained bulk crystal. Its band edges are those of a dielectric-dependent hybrid, which is PBE0 with its share of exact exchange set once to the inverse of the layer's electronic permittivity in r²SCAN. r²SCAN adds the shifts from a finer k-mesh and from spin–orbit coupling. The potentials at the atoms of an r²SCAN superlattice line up the two layers, whose middles are held while the interfaces relax, and the barriers are the mean of its two interfaces'."}, "check_against_measurements": {"summary": "The barrier for electrons was compared with 10 measured junctions of β-(Al,Ga)₂O₃ on β-Ga₂O₃ (Bhuiyan et al., 2020, 2021 and 2023; Wakabayashi et al., 2018), each a valence offset from photoemission plus measured gaps, with up to 52% Al, which was rounded to eighths. Its mean error was 0.07 eV in a value and 0.12 eV in a change between two junctions, but nine of the ten come from one laboratory and are uncertain by 0.15 to 0.2 eV, and four are on (100), which isn't offered here since its calculated value depends by up to 0.2 eV on where the alloy's cell is cut. The barrier for holes, on which the type of alignment rests, failed its check, and the face's effect, alloys with In or more Al, other substrates and the gaps are unchecked.", "properties": {"barrier for electrons": {"bar": "met", "least_change_taken_as_resolved": "0.2 eV"}}, "failed": {"barrier for holes": "an error in a change of 0.133 eV, against a bar of 0.06 and 0.125 for predicting no change"}}, "warnings": "An alloy is one small ordered cell, the interfaces are undoped, and the atoms don't vibrate. Whether a layer could be grown, or would relax its strain, separate or take another structure, is untested.", "definitions": "The barrier for electrons is the second layer's conduction edge less the first's, and that for holes is the first's valence edge less the second's. Of the four methods, the last is the result, and the only one that the check against measurements speaks of. The substrate only sets the lattice in the plane. Strain is positive under tension, against a lattice that in an alloy is interpolated linearly between calculated ones.", "barriers_from_the_first_layer_into_the_second_eV": {"r²SCAN": {"electrons": -0.35, "holes": -0.118}, "HSE06": {"electrons": -0.386, "holes": -0.134}, "dielectric-dependent hybrid": {"electrons": -0.409, "holes": -0.168}, "that hybrid with spin–orbit coupling": {"electrons": -0.409, "holes": -0.167}}, "calculated_alignment": "straddling (type I)", "layers": [{"material": "β-Al₀.₅Ga₁.₅O₃", "is_an_ordered_model_of_an_alloy": true, "strains_along_the_cell_vectors_in_the_plane_percent": [0.92, 1.06], "principal_strains_in_the_plane_percent": [0.92, 1.06], "strain_along_the_growth_percent": -0.59, "mean_bonds_A": {"Al–O": 1.951, "Ga–O": 1.999, "Ga–O in tetrahedra": 1.849}, "electronic_permittivity_r2scan": 3.57, "share_of_exact_exchange": 0.28, "orbitals_of_the_edges_r2scan": {"valence": {"O 2p": 0.985, "Ga 3d": 0.01}, "conduction": {"O 2s": 0.305, "O 2p": 0.045, "Al 3s": 0.077, "Ga 4s": 0.563, "Ga 4p": 0.009}}, "gap_eV": {"r²SCAN": 3.231, "HSE06": 4.358, "dielectric-dependent hybrid": 5.39, "that hybrid with spin–orbit coupling": 5.391}, "structure_before_relaxing_A": {"symbols": ["O", "O", "O", "O", "O", "O", "O", "O", "O", "O", "O", "O", "Al", "Ga", "Al", "Ga", "Ga", "Ga", "Ga", "Ga"], "cell": [[12.254, 0.0, 0.0], [0.0, 3.039, 0.0], [-1.37286, 0.0, 5.559952]], "positions": [[1.870895, 0.0, 0.611595], [7.997895, 1.5195, 0.611595], [5.725159, 0.0, 1.428908], [11.852159, 1.5195, 1.428908], [9.534118, 0.0, 2.429699], [3.407118, 1.5195, 2.429699], [1.347022, 0.0, 3.130253], [7.474022, 1.5195, 3.130253], [5.155981, 0.0, 4.131044], [-0.971019, 1.5195, 4.131044], [9.010245, 0.0, 4.948357], [2.883245, 1.5195, 4.948357], [7.656562, 0.0, 1.745825], [1.529562, 1.5195, 1.745825], [3.224578, 0.0, 3.814127], [9.351578, 1.5195, 3.814127], [10.869704, 0.0, 1.13979], [4.742704, 1.5195, 1.13979], [0.011436, 0.0, 4.420162], [6.138436, 1.5195, 4.420162]]}, "structure_after_relaxing_A": {"symbols": ["O", "O", "O", "O", "O", "O", "O", "O", "O", "O", "O", "O", "Al", "Ga", "Al", "Ga", "Ga", "Ga", "Ga", "Ga"], "cell": [[12.254, 0.0, 0.0], [0.0, 3.039, 0.0], [-1.407166, 0.0, 5.559768]], "positions": [[1.867598, 0.0, 0.611513], [7.915842, 1.5195, 0.636175], [5.770689, 0.0, 1.440242], [11.859585, 1.5195, 1.445513], [9.446113, -0.0, 2.381361], [3.41795, 1.5195, 2.460715], [1.400721, 0.0, 3.178407], [7.428883, 1.5195, 3.099052], [5.076145, -0.0, 4.119525], [-1.012752, 1.5195, 4.114254], [8.979236, -0.0, 4.948254], [2.930992, 1.5195, 4.923593], [7.609918, -0.0, 1.73803], [1.535847, 1.5195, 1.765128], [3.236915, 0.0, 3.821738], [9.310986, 1.5195, 3.79464], [10.857076, 0.0, 1.156322], [4.765318, 1.5195, 1.150138], [-0.010243, 0.0, 4.403445], [6.081516, 1.5195, 4.40963]]}}, {"material": "β-Al₀.₅In₀.₅GaO₃", "is_an_ordered_model_of_an_alloy": true, "strains_along_the_cell_vectors_in_the_plane_percent": [-2.02, -1.97], "principal_strains_in_the_plane_percent": [-2.02, -1.97], "strain_along_the_growth_percent": 1.73, "mean_bonds_A": {"In–O": 2.13, "Al–O": 1.955, "Ga–O in tetrahedra": 1.841}, "electronic_permittivity_r2scan": 3.63, "share_of_exact_exchange": 0.276, "orbitals_of_the_edges_r2scan": {"valence": {"O 2p": 0.984, "Ga 3d": 0.01}, "conduction": {"O 2s": 0.281, "O 2p": 0.089, "In 5s": 0.232, "In 5p": 0.013, "Al 3s": 0.072, "Ga 4s": 0.302, "Ga 4p": 0.009}}, "gap_eV": {"r²SCAN": 2.763, "HSE06": 3.837, "dielectric-dependent hybrid": 4.813, "that hybrid with spin–orbit coupling": 4.815}, "structure_before_relaxing_A": {"symbols": ["O", "O", "O", "O", "O", "O", "O", "O", "O", "O", "O", "O", "In", "Al", "In", "Al", "Ga", "Ga", "Ga", "Ga"], "cell": [[12.254, 0.0, 0.0], [0.0, 3.039, 0.0], [-1.325409, 0.0, 5.788433]], "positions": [[1.876115, 0.0, 0.636728], [8.003115, 1.5195, 0.636728], [5.737354, 0.0, 1.487627], [11.864354, 1.5195, 1.487627], [9.554854, 0.0, 2.529545], [3.427854, 1.5195, 2.529545], [1.373737, 0.0, 3.258888], [7.500737, 1.5195, 3.258888], [5.191237, 0.0, 4.300806], [-0.935763, 1.5195, 4.300806], [9.052476, 0.0, 5.151705], [2.925476, 1.5195, 5.151705], [7.671462, 0.0, 1.817568], [1.544462, 1.5195, 1.817568], [3.257129, 0.0, 3.970865], [9.384129, 1.5195, 3.970865], [10.879431, 0.0, 1.186629], [4.752431, 1.5195, 1.186629], [0.04916, 0.0, 4.601804], [6.17616, 1.5195, 4.601804]]}, "structure_after_relaxing_A": {"symbols": ["O", "O", "O", "O", "O", "O", "O", "O", "O", "O", "O", "O", "In", "Al", "In", "Al", "Ga", "Ga", "Ga", "Ga"], "cell": [[12.254, 0.0, 0.0], [0.0, 3.039, 0.0], [-1.319117, 0.0, 5.817896]], "positions": [[1.738834, -0.0, 0.640081], [8.173853, 1.5195, 0.595891], [5.606272, -0.0, 1.463696], [11.862342, 1.5195, 1.456907], [9.720097, 0.0, 2.680736], [3.267965, 1.5195, 2.35381], [1.214786, -0.0, 3.13716], [7.666918, 1.5195, 3.464086], [5.328612, 0.0, 4.3542], [-0.927459, 1.5195, 4.360989], [9.19605, 0.0, 5.177815], [2.76103, 1.5195, 5.222005], [7.685194, -0.0, 1.931999], [1.407566, 1.5195, 1.752576], [3.249689, 0.0, 3.885897], [9.527317, 1.5195, 4.06532], [10.880198, -0.0, 1.184404], [4.627253, 1.5195, 1.117411], [0.054685, 0.0, 4.633492], [6.307631, 1.5195, 4.700485]]}}], "superlattice": {"thicknesses_A": {"β-Al₀.₅Ga₁.₅O₃": 13.9, "β-Al₀.₅In₀.₅GaO₃": 14.5}, "atoms_held": [1, 4, 7, 10, 13, 16, 19, 21, 23, 25, 26, 28, 31, 34, 37, 39, 41, 44, 46, 48, 51, 53, 54, 56, 58, 60, 63, 66, 69, 72, 75, 78, 80, 82, 85, 88, 91, 93, 95, 98], "structure_before_relaxing_A": {"symbols": ["O", "O", "O", "O", "O", "O", "O", "O", "O", "O", "O", "O", "O", "O", "O", "O", "O", "O", "O", "O", "O", "O", "O", "O", "O", "O", "O", "O", "O", "O", "Al", "Al", "Al", "Ga", "Ga", "Ga", "Al", "Al", "Ga", "Ga", "Ga", "Ga", "Ga", "Ga", "Ga", "Ga", "Ga", "Ga", "Ga", "Ga", "O", "O", "O", "O", "O", "O", "O", "O", "O", "O", "O", "O", "O", "O", "O", "O", "O", "O", "O", "O", "O", "O", "O", "O", "O", "O", "O", "O", "O", "O", "In", "In", "Al", "Al", "In", "In", "In", "Al", "Al", "Al", "Ga", "Ga", "Ga", "Ga", "Ga", "Ga", "Ga", "Ga", "Ga", "Ga"], "cell": [[12.254, 0.0, 0.0], [0.0, 3.039, 0.0], [5.438292, 0.0, 28.44416]], "positions": [[1.867598, 0.0, 0.611513], [12.714432, 0.0, 6.171281], [11.307266, 0.0, 11.731049], [7.915842, 1.5195, 0.636175], [6.508676, 1.5195, 6.195943], [5.10151, 1.5195, 11.755711], [5.770689, 0.0, 1.440242], [4.363523, 0.0, 7.00001], [2.956357, 0.0, 12.559778], [11.859585, 1.5195, 1.445513], [10.452419, 1.5195, 7.005281], [9.045253, 1.5195, 12.565049], [9.446113, 0.0, 2.381361], [8.038947, 0.0, 7.941129], [6.631781, 0.0, 13.500897], [3.41795, 1.5195, 2.460715], [2.010784, 1.5195, 8.020483], [12.857618, 1.5195, 13.580251], [1.400721, 0.0, 3.178407], [12.247555, 0.0, 8.738175], [7.428883, 1.5195, 3.099052], [6.021717, 1.5195, 8.65882], [5.076145, 0.0, 4.119525], [3.668979, 0.0, 9.679293], [11.241248, 1.5195, 4.114254], [9.834082, 1.5195, 9.674022], [8.979236, 0.0, 4.948254], [7.57207, 0.0, 10.508022], [2.930992, 1.5195, 4.923593], [13.777826, 1.5195, 10.483361], [7.609918, 0.0, 1.73803], [6.202752, 0.0, 7.297798], [4.795586, 0.0, 12.857566], [1.535847, 1.5195, 1.765128], [12.382681, 1.5195, 7.324896], [10.975515, 1.5195, 12.884664], [3.236915, 0.0, 3.821738], [1.829749, 0.0, 9.381506], [9.310986, 1.5195, 3.79464], [7.90382, 1.5195, 9.354408], [10.857076, 0.0, 1.156322], [9.44991, 0.0, 6.71609], [8.042744, 0.0, 12.275858], [4.765318, 1.5195, 1.150138], [3.358152, 1.5195, 6.709906], [14.204986, 1.5195, 12.269674], [12.243757, 0.0, 4.403445], [10.836591, 0.0, 9.963213], [6.081516, 1.5195, 4.40963], [4.67435, 1.5195, 9.969398], [9.81536, 0.0, 17.448449], [8.496243, 0.0, 23.266345], [3.996379, 1.5195, 17.404259], [14.931262, 1.5195, 23.222155], [13.682798, 0.0, 18.272064], [12.363681, 0.0, 24.08996], [7.684868, 1.5195, 18.265275], [6.365751, 1.5195, 24.083171], [5.542623, 0.0, 19.489104], [16.477506, 0.0, 25.307], [11.344491, 1.5195, 19.162178], [10.025374, 1.5195, 24.980074], [10.610429, 0.0, 14.127632], [9.291312, 0.0, 19.945528], [7.972195, 0.0, 25.763424], [4.808561, 1.5195, 14.454558], [15.743444, 1.5195, 20.272454], [14.424327, 1.5195, 26.09035], [14.724255, 0.0, 15.344672], [13.405138, 0.0, 21.162568], [12.086021, 0.0, 26.980464], [8.468184, 1.5195, 15.351461], [7.149067, 1.5195, 21.169357], [5.82995, 1.5195, 26.987253], [6.337693, 0.0, 16.168287], [5.018576, 0.0, 21.986183], [15.953459, 0.0, 27.804079], [12.156673, 1.5195, 16.212477], [10.837556, 1.5195, 22.030373], [9.518439, 1.5195, 27.848269], [15.76172, 0.0, 18.740367], [14.442603, 0.0, 24.558263], [9.484092, 1.5195, 18.560944], [8.164975, 1.5195, 24.37884], [12.645332, 0.0, 14.876369], [11.326215, 0.0, 20.694265], [10.007098, 0.0, 26.512161], [6.66896, 1.5195, 15.055792], [5.349843, 1.5195, 20.873688], [16.284726, 1.5195, 26.691584], [6.702724, 0.0, 17.992772], [5.383607, 0.0, 23.810668], [12.703779, 1.5195, 17.925779], [11.384662, 1.5195, 23.743675], [9.450328, 0.0, 15.623964], [8.131211, 0.0, 21.44186], [6.812094, 0.0, 27.259756], [3.449274, 1.5195, 15.690957], [14.384157, 1.5195, 21.508853], [13.06504, 1.5195, 27.326749]]}, "structure_after_relaxing_A": {"symbols": ["O", "O", "O", "O", "O", "O", "O", "O", "O", "O", "O", "O", "O", "O", "O", "O", "O", "O", "O", "O", "O", "O", "O", "O", "O", "O", "O", "O", "O", "O", "Al", "Al", "Al", "Ga", "Ga", "Ga", "Al", "Al", "Ga", "Ga", "Ga", "Ga", "Ga", "Ga", "Ga", "Ga", "Ga", "Ga", "Ga", "Ga", "O", "O", "O", "O", "O", "O", "O", "O", "O", "O", "O", "O", "O", "O", "O", "O", "O", "O", "O", "O", "O", "O", "O", "O", "O", "O", "O", "O", "O", "O", "In", "In", "Al", "Al", "In", "In", "In", "Al", "Al", "Al", "Ga", "Ga", "Ga", "Ga", "Ga", "Ga", "Ga", "Ga", "Ga", "Ga"], "cell": [[12.254, 0.0, 0.0], [0.0, 3.039, 0.0], [5.438292, 0.0, 28.44416]], "positions": [[1.817185, 0.0, 0.549653], [12.714432, 0.0, 6.171281], [11.258348, -0.0, 11.723688], [7.972167, 1.5195, 0.690886], [6.508676, 1.5195, 6.195943], [5.142425, 1.5195, 11.79199], [5.80827, 0.0, 1.416636], [4.363523, 0.0, 7.00001], [3.029949, -0.0, 12.646238], [11.836779, 1.5195, 1.448334], [10.452419, 1.5195, 7.005281], [8.985796, 1.5195, 12.524134], [9.468162, 0.0, 2.387348], [8.038947, 0.0, 7.941129], [6.693729, -0.0, 13.611469], [3.402671, 1.5195, 2.463031], [2.010784, 1.5195, 8.020483], [12.871067, 1.5195, 13.425978], [1.39185, 0.0, 3.159178], [12.247555, 0.0, 8.738175], [7.436463, 1.5195, 3.112753], [6.021717, 1.5195, 8.65882], [5.074546, 0.0, 4.097352], [3.668979, 0.0, 9.679293], [11.245257, 1.5195, 4.132126], [9.834082, 1.5195, 9.674022], [8.979236, 0.0, 4.948254], [7.543247, -0.0, 10.503547], [2.930992, 1.5195, 4.923593], [13.812337, 1.5195, 10.485239], [7.638673, -0.0, 1.786379], [6.202752, 0.0, 7.297798], [4.894323, 0.0, 12.932545], [1.516623, 1.5195, 1.709176], [12.382681, 1.5195, 7.324896], [10.877922, 1.5195, 12.858858], [3.214077, -0.0, 3.816012], [1.829749, 0.0, 9.381506], [9.337581, 1.5195, 3.798173], [7.90382, 1.5195, 9.354408], [10.85383, 0.0, 1.102259], [9.44991, 0.0, 6.71609], [8.000705, -0.0, 12.283826], [4.777307, 1.5195, 1.207417], [3.358152, 1.5195, 6.709906], [14.308415, 1.5195, 12.240792], [12.243757, 0.0, 4.403445], [10.827875, -0.0, 9.956816], [6.081516, 1.5195, 4.40963], [4.691663, 1.5195, 9.991267], [9.791518, -0.0, 17.446085], [8.496243, 0.0, 23.266345], [4.064453, 1.5195, 17.412685], [14.931262, 1.5195, 23.222155], [13.682798, 0.0, 18.272064], [12.364765, 0.0, 24.053765], [7.684868, 1.5195, 18.265275], [6.371568, 1.5195, 24.100717], [5.542623, 0.0, 19.489104], [16.467769, 0.0, 25.290721], [11.344491, 1.5195, 19.162178], [10.033234, 1.5195, 25.000058], [10.667234, -0.0, 14.242019], [9.291312, 0.0, 19.945528], [7.99196, 0.0, 25.76701], [4.784959, 1.5195, 14.29422], [15.743444, 1.5195, 20.272454], [14.413824, 1.5195, 26.091586], [14.790755, -0.0, 15.460485], [13.405138, 0.0, 21.162568], [12.125648, 0.0, 26.918792], [8.40715, 1.5195, 15.30303], [7.149067, 1.5195, 21.169357], [5.799328, 1.5195, 26.980582], [6.28402, -0.0, 16.140563], [5.018576, 0.0, 21.986183], [15.913544, 0.0, 27.754485], [12.158858, 1.5195, 16.238002], [10.837556, 1.5195, 22.030373], [9.622434, 1.5195, 27.927911], [15.76172, 0.0, 18.740367], [14.41612, -0.0, 24.556337], [9.484092, 1.5195, 18.560944], [8.186733, 1.5195, 24.377627], [12.744648, 0.0, 14.944532], [11.326215, 0.0, 20.694265], [10.02536, -0.0, 26.565357], [6.581916, 1.5195, 15.01388], [5.349843, 1.5195, 20.873688], [16.259484, 1.5195, 26.638884], [6.684581, -0.0, 17.981421], [5.383607, 0.0, 23.810668], [12.713527, 1.5195, 17.93914], [11.384662, 1.5195, 23.743675], [9.402721, -0.0, 15.642088], [8.131211, 0.0, 21.44186], [6.792519, 0.0, 27.197393], [3.546517, 1.5195, 15.670285], [14.384157, 1.5195, 21.508853], [13.060335, 1.5195, 27.3618]]}}, "run_times": ["r²SCAN relaxation of a strained layer in the DFT code, 2 runs (20 atoms): 18 to 42 s each on 16 vCPUs (AMD EPYC, Intel Xeon).", "r²SCAN bands and permittivity of a strained layer in the DFT code, 2 runs (20 atoms): 69 s each on 16 vCPUs (AMD EPYC).", "r²SCAN, HSE06, dielectric-dependent hybrid and spin–orbit levels of a strained layer in the DFT code, 2 runs (20 atoms): 55 to 65 s each on 16 vCPUs (AMD EPYC).", "r²SCAN relaxation of the superlattice (100 atoms): 107 s on 16 vCPUs (AMD EPYC)."]}